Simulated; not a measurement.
{"formula": "La3CuGeSe7", "space_group": "P6_3", "property": "Pockels effect", "method": {"name": "r²SCAN perturbation theory for χ⁽²⁾, the Raman tensors and the Born charges, and r²SCAN+rVV10 finite displacements for the vibrations at Γ, in a clamped cell at 0 K and at low optical frequency", "program": "The DFT code, with our own scripts for combining those by Veithen, Gonze and Ghosez's formula", "known_error": "In our tests on ten bulk crystals with gaps over 1.5 eV in r²SCAN, a main entry was typically 16% from the measured one and 0.6 to 1.3 times it, but three or four times off against films of AlN and GaN, and other entries were rougher."}, "notes": ["r is in Voigt's notation, with x along a and z along c. Symmetry gives the entries that aren't listed, and all change sign in the inverted crystal.", "Each largest value is over all polarisations of the light and directions of the field. The field's sense, which isn't given, is the one that makes r positive, and its parts' signs follow that.", "A field E changes the refractive index n by −n³rE/2.", "Copper's filled 3d levels lie too high in r²SCAN, which often makes the gap far too narrow, so the electrons' response may be several times too large.", "The remaining notes are on the crystal's structure and ground state.", "r²SCAN+rVV10 puts Cu's and Ag's filled d levels too high, so such a compound's gap is typically 0.6 to 1.1 eV too narrow, and can close."], "structure": {"cell": {"a": 10.718, "c": 6.154}, "sites": [["La", "6c", 0.1306, 0.3562, 0], ["Cu", "2a", 0, 0, 0.0274], ["Ge", "2b", "1/3", "2/3", 0.4147], ["Se", "2b", "1/3", "2/3", 0.7924], ["Se", "6c", 0.0926, 0.2524, 0.5165], ["Se", "6c", 0.1006, 0.5797, 0.2644]], "relaxed_in": "r²SCAN+rVV10", "starting_structure": "a measured one from the Crystallography Open Database"}, "values": {"largest_r_pm_per_V": 1.07, "largest_n3r_pm_per_V": 24.1, "largest_n3r_over_the_permittivity_along_the_field_pm_per_V": 1.59, "of_the_largest_r": {"light_polarised": "at θ = 51° from z, at any φ", "field": "at θ = 67° from z and at the light's φ plus 9°", "electrons_part_pm_per_V": 0.96, "ions_part_pm_per_V": 0.11, "clamped_permittivity_along_the_field": 15.2, "vibrations_that_give_most": [{"frequency_cm-1": 96, "part_pm_per_V": -0.42, "kinetic_energy": "52% on Se, 26% on La and 19% on Cu"}, {"frequency_cm-1": 125, "part_pm_per_V": 0.23, "kinetic_energy": "69% on Se and 28% on La"}, {"frequency_cm-1": 134, "part_pm_per_V": 0.19, "kinetic_energy": "62% on Se and 37% on La"}]}, "r_pm_per_V": {"r51": 1.0, "r13": 0.84, "r33": -0.23, "r41": -0.16}, "electrons_parts_pm_per_V": {"r51": 0.99, "r13": 0.96, "r33": -0.93, "r41": 0.0}, "ions_parts_pm_per_V": {"r51": 0.01, "r13": -0.12, "r33": 0.7, "r41": -0.16}, "refractive_indices_for_light_polarised": {"across c": 2.838, "along c": 2.796}}, "ground_state": {"method": "r²SCAN+rVV10", "program": "dft", "energy_above_hull_meV_per_atom": 0, "magnetic_order": "none"}, "notes_on_the_results": {"notes": ["The electrons' response keeps r²SCAN's own gap, which is about 1.6 eV on its k-mesh, though a mesh can miss the band edges. The cell is clamped, as above its acoustic resonances, so the part that a piezoelectric strain adds is left out.", "The product n³r is largest for about the same light and field as r.", "The ratio of n³r to the clamped permittivity along the field is largest for about the same light and field as r."]}, "run_times": {"this_property": ["r²SCAN DFPT Raman tensors and χ⁽²⁾ with their ground state (24 atoms, 36 k-points, further k-points of its own for the field's response): 19 min on 16 vCPUs (Intel Xeon).", "r²SCAN+rVV10 finite-difference Γ-point phonons with their ground state (24 atoms, 45 k-points): 7.7 min on 16 vCPUs (AMD EPYC).", "r²SCAN DFPT permittivity and Born charges with their ground state (24 atoms, 45 k-points, further k-points of its own for the field's response): 56 s on 16 vCPUs (AMD EPYC).", "Together these used 7.3 vCPU-hours."]}}